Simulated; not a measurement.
{"formula": "BiCuOSe", "space_group": "P4/nmm", "property": "the elastic constants, and the bulk, shear and Young's moduli", "method": {"name": "small strains, starting from the crystal as relaxed in rev-vdW-DF2", "program": "VASP 6.6.1", "run_in": "rev-vdW-DF2", "as_run": ["VASP strained the relaxed crystal, in rev-vdW-DF2."], "in_general": "The cell is strained slightly along each independent direction, its atoms are relaxed, and the elastic constants are read from the stresses, in the ground state's own method and magnetic order. The moduli are Hill's means for a dense polycrystal at 0 K. They say how a perfect crystal gives at first, and nothing of when it yields or breaks. Our DFT code, VASP or ABINIT gives the forces and stresses, and our own scripts fit the constants to them. Outside our DFT code they also relax the atoms, and they correct VASP's stress for its cutoff."}, "notes": ["VASP strained the relaxed crystal, in rev-vdW-DF2."], "structure": {"origin_choice": 2, "cell": {"a": 3.934, "c": 9.018}, "sites": [["Bi", "2c", 0.25, 0.25, 0.3595], ["Cu", "2a", 0.75, 0.25, 0], ["O", "2b", 0.75, 0.25, 0.5], ["Se", "2c", 0.25, 0.25, 0.8252]], "relaxed_in": "rev-vdW-DF2", "starting_structure": "a calculated one from the Materials Project"}, "values": {"bulk_modulus_in_GPa": 81, "shear_modulus_in_GPa": 33, "Young's_modulus_in_GPa": 86}, "notes_on_the_results": {"notes": ["Elastic constants in GPa (atoms relaxed under strains of about 1%, x along a and y in the plane of a and b): C₁₁ = 144, C₁₂ = 63.7, C₁₃ = 59.3, C₃₃ = 95.3, C₄₄ = 29.0, C₆₆ = 42.0.", "A polycrystal, by Hill's mean: bulk modulus 81.1 GPa, shear modulus 32.6 GPa, Young's modulus 86.3 GPa, Poisson's ratio 0.32."]}, "run_times": {"this_calculation": ["The learned potential PET-OMat, finite-difference Hessian to precondition DFT's relaxation, 5 runs (8 atoms): 7 to 10 s each on 4 vCPUs (Intel Xeon), summing to 41 s.", "VASP, rev-vdW-DF2 relaxation in a fixed cell for the elastic constants, 5 runs (8 atoms, 2,312 k-points): from 5.5 min (2 steps) to 39 min (3 steps) on 16 vCPUs, summing to 97 min.", "VASP, rev-vdW-DF2 single point for the elastic constants (8 atoms, 2,312 k-points): 3.8 min on 16 vCPUs (AMD EPYC).", "Together these used 27 vCPU-hours."]}}